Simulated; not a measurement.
{"formula": "C14H18HgI2N2", "space_group": "P-1", "property": "Bader charges", "method": {"name": "r²SCAN+rVV10, with Bader's analysis of the density", "program": "our DFT code", "known_error": "In our tests on over 100 crystals, our DFT code's and VASP's mean charges of an element differed by 0.01 e in the median, and by about 0.3 e at most, in perchlorates, where our DFT code's match a calculation with all the electrons."}, "notes": ["Sites are numbered by element in the order of the structure's list, and are given only where an element's atoms differ by 0.05 e or more.", "A Bader charge is not an oxidation state: in a salt it's usually smaller, and in an alloy it also counts how the atoms share the space.", "Our own script averages the atoms' charges, and gives any maximum of the density on a bond between two like atoms of a non-metal or metalloid to those atoms.", "The values leave out spin–orbit coupling.", "The remaining notes are on the crystal's structure and ground state.", "In a crystal of molecules, the gap in r²SCAN+rVV10 was typically 35 to 45% narrower than by G₀W₀ in our tests.", "With spin–orbit coupling a gap in r²SCAN+rVV10 is usually too narrow, so it needn't be nearer the real one than the gap without."], "caution": "The crystal's structure or ground state is in some doubt; see the notes after the results.", "structure": {"cell": {"a": 8.149, "b": 9.176, "c": 12.288, "alpha": 76.04, "beta": 87.5, "gamma": 75.54}, "sites": [["N", "2i", 0.0367, 0.2801, 0.0573], ["N", "2i", 0.0664, 0.074, 0.3273], ["H", "2i", 0.0264, 0.6605, 0.4601], ["H", "2i", 0.0372, 0.9021, 0.1802], ["H", "2i", 0.1922, 0.8515, 0.6571], ["H", "2i", 0.2229, 0.639, 0.9358], ["H", "2i", 0.2748, 0.9504, 0.8461], ["H", "2i", 0.289, 0.1522, 0.4686], ["H", "2i", 0.2928, 0.1932, 0.0413], ["H", "2i", 0.3288, 0.1275, 0.79], ["H", "2i", 0.3234, 0.9836, 0.3181], ["H", "2i", 0.3331, 0.5675, 0.4027], ["H", "2i", 0.2989, 0.2231, 0.5878], ["H", "2i", 0.3784, 0.0218, 0.5947], ["H", "2i", 0.3655, 0.6583, 0.1793], ["H", "2i", 0.4107, 0.0138, 0.9224], ["H", "2i", 0.4024, 0.6535, 0.4999], ["H", "2i", 0.347, 0.8568, 0.1187], ["H", "2i", 0.4239, 0.7161, 0.0392], ["H", "2i", 0.455, 0.7051, 0.3571], ["Hg", "2i", 0.0894, 0.3376, 0.2314], ["C", "2i", 0.0378, 0.7775, 0.4233], ["C", "2i", 0.0162, 0.8481, 0.1143], ["C", "2i", 0.0848, 0.9523, 0.6421], ["C", "2i", 0.1067, 0.0998, 0.5935], ["C", "2i", 0.1208, 0.7031, 0.9788], ["C", "2i", 0.1485, 0.1361, 0.921], ["C", "2i", 0.1679, 0.2026, 0.0084], ["C", "2i", 0.1547, 0.7663, 0.0651], ["C", "2i", 0.1969, 0.8034, 0.3936], ["C", "2i", 0.2035, 0.9555, 0.3447], ["C", "2i", 0.278, 0.1247, 0.5599], ["C", "2i", 0.2987, 0.0518, 0.8676], ["C", "2i", 0.3553, 0.6755, 0.4139], ["C", "2i", 0.3326, 0.7489, 0.1021], ["I", "2i", 0.2048, 0.4914, 0.7144], ["I", "2i", 0.4263, 0.3038, 0.233]], "relaxed_in": "r²SCAN+rVV10", "starting_structure": "a measured one from the Crystallography Open Database"}, "values": {"mean_charges_e": {"N": -1.33, "H": 0.04, "Hg": 0.59, "C": 0.14, "I": -0.36}, "charges_of_unlike_sites_e": {"H1": 0.07, "H2": 0.06, "H3": 0.07, "H4": 0.08, "H5": 0.04, "H6": 0.04, "H7": 0.06, "H8": 0.04, "H9": 0.06, "H10": 0.04, "H11": 0.03, "H12": 0.03, "H13": 0.06, "H14": 0.01, "H15": 0.05, "H16": 0.01, "H17": 0.03, "H18": 0.02, "C1": -0.04, "C2": -0.03, "C3": 0.52, "C4": 0.01, "C5": 0.52, "C6": 0.01, "C7": 0.53, "C8": 0.01, "C9": 0.0, "C10": 0.52, "C11": -0.03, "C12": -0.01, "C13": -0.02, "C14": -0.02}, "mean_basin_volumes_Å3": {"N": 14.1, "H": 7.0, "Hg": 26.5, "C": 10.1, "I": 50.3}}, "ground_state": {"method": "r²SCAN+rVV10", "program": "our DFT code", "energy_above_hull_meV_per_atom": 145, "magnetic_order": "none"}, "notes_on_the_results": {"notes": ["The basins leave out 2% of the cell, where the density is under 0.001 electrons per bohr³.", "The remaining notes are on the crystal's structure and ground state.", "The crystal's relaxation moved far from the starting structure.", "Its volume ends 8% smaller and its cell's c ends 6% shorter than in the measured structure from which it began. The calculation leaves out thermal and zero-point expansion.", "The ground state's band edges weren't searched for again with spin–orbit coupling, so its gap with that may be too wide."]}, "run_times": {"this_property": ["Our DFT code, r²SCAN+rVV10 single point with Bader charges (74 atoms, 60 k-points): 36 s on 16 vCPUs (AMD EPYC)."]}}